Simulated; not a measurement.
{"formula": "C28H26N2O4Ti", "space_group": "C2", "property": "relaxed structure and formation energy", "method": {"name": "r²SCAN+rVV10", "program": "dft", "known_error": "On molecular and organic crystals with hydrogen in our tests, none with a Hubbard U, it put 14 formation energies 0.1 eV per atom below their measured enthalpies, and made volumes 5% too small, on average. Its competing phases and elements may have used any of our builds. Put on one zero, their energies agreed within 0.13 meV per atom in nine of ten, but about one magnetic run in fifty ended in another state."}, "notes": ["The hull is built from a list of measured and predicted phases of these elements, in the same method. Most of those were relaxed by a learned potential and then loosely by DFT, which in a few left the potential's cell as it was.", "In our tests the cohesive energies of 22 transition metals missed by 0.4 eV per atom on average, and a compound carries its elements' errors in proportion.", "The formation energy leaves out zero-point energy, which matters with so much hydrogen.", "The cohesive energy is relative to free atoms, and not to free molecules.", "An organic compound can lie far above the hull and still keep, since its bonds change only over high barriers.", "The groups are judged by their atoms' distances, and leave out bonds to metals.", "A label such as H1 counts that element's sites, in the structure's order.", "Our list of phases has no other structure of this formula, so none was compared."], "caution": "Some of these results are doubtful; see the notes after them.", "structure": {"cell": {"a": 24.981, "b": 7.294, "c": 6.299, "beta": 99.2}, "sites": [["N", "4c", 0.0262, 0.0042, 0.2229], ["H", "4c", 0.015, 0.5011, 0.6941], ["H", "4c", 0.0474, 0.832, 0.5777], ["H", "4c", 0.0578, 0.4499, 0.1121], ["H", "4c", 0.0929, 0.132, 0.8184], ["H", "4c", 0.1137, 0.7505, 0.2488], ["H", "4c", 0.1256, 0.0856, 0.0828], ["H", "4c", 0.1281, 0.5139, 0.5815], ["H", "4c", 0.1462, 0.1607, 0.5428], ["H", "4c", 0.1755, 0.6946, 0.5604], ["H", "4c", 0.1974, 0.4897, 0.7011], ["H", "4c", 0.211, 0.8593, 0.1102], ["H", "4c", 0.2014, 0.3343, 0.0214], ["H", "4c", 0.2327, 0.1327, 0.4098], ["Ti", "2a", 0, 0.8146, 0], ["C", "4c", 0.0407, 0.1373, 0.3251], ["C", "4c", 0.04, 0.597, 0.7963], ["C", "4c", 0.0579, 0.7698, 0.7345], ["C", "4c", 0.0627, 0.5691, 0.0157], ["C", "4c", 0.0901, 0.8521, 0.9142], ["C", "4c", 0.0929, 0.7261, 0.0874], ["C", "4c", 0.1185, 0.0327, 0.9179], ["C", "4c", 0.172, 0.0133, 0.8359], ["C", "4c", 0.1698, 0.5459, 0.5646], ["C", "4c", 0.1792, 0.0869, 0.6389], ["C", "4c", 0.2155, 0.9202, 0.9567], ["C", "4c", 0.2285, 0.0725, 0.5631], ["C", "4c", 0.2282, 0.483, 0.3121], ["C", "4c", 0.2352, 0.4055, 0.1153], ["O", "4c", 0.0555, 0.2704, 0.4279], ["O", "4c", 0.1783, 0.4628, 0.3681]], "relaxed_in": "r²SCAN+rVV10", "before_relaxation": {"source": "a measured one from the Crystallography Open Database", "space_group": "C2", "cell": {"a": 25.394, "b": 7.336, "c": 6.313, "beta": 98.11}, "sites": [["N", "4c", 0.0253, 0, 0.2228], ["H", "4c", 0.0202, 0.509, 0.713], ["H", "4c", 0.0486, 0.826, 0.599], ["H", "4c", 0.058, 0.464, 0.1], ["H", "4c", 0.0916, 0.114, 0.835], ["H", "4c", 0.1105, 0.749, 0.217], ["H", "4c", 0.1222, 0.074, 0.056], ["H", "4c", 0.1333, 0.535, 0.561], ["H", "4c", 0.1497, 0.146, 0.563], ["H", "4c", 0.1744, 0.681, 0.559], ["H", "4c", 0.1951, 0.493, 0.667], ["H", "4c", 0.2092, 0.868, 0.087], ["H", "4c", 0.2108, 0.347, 0.025], ["H", "4c", 0.2337, 0.137, 0.441], ["Ti", "2a", 0, 0.8109, 0], ["C", "4c", 0.04, 0.133, 0.3184], ["C", "4c", 0.0398, 0.5945, 0.7979], ["C", "4c", 0.0574, 0.7669, 0.7345], ["C", "4c", 0.0616, 0.5692, 0.0145], ["C", "4c", 0.0883, 0.8494, 0.9114], ["C", "4c", 0.0909, 0.7254, 0.0835], ["C", "4c", 0.1156, 0.0305, 0.9118], ["C", "4c", 0.1691, 0.0126, 0.8337], ["C", "4c", 0.171, 0.5484, 0.5535], ["C", "4c", 0.178, 0.0869, 0.64], ["C", "4c", 0.2113, 0.9207, 0.9555], ["C", "4c", 0.227, 0.0744, 0.5682], ["C", "4c", 0.2314, 0.4865, 0.3062], ["C", "4c", 0.2396, 0.4076, 0.1124], ["O", "4c", 0.0549, 0.2667, 0.4161], ["O", "4c", 0.181, 0.4675, 0.3573]]}}, "values": {"formation_energy_eV_per_atom": -0.18, "energy_above_hull_meV_per_atom": 226, "cohesive_energy_eV_per_atom": 5.14, "band_gap_eV": 1.84, "gap_is_direct": false, "least_direct_gap_eV": 1.88, "density_g_per_cm3": 1.47, "volume_Å3_per_atom": 9.29, "magnetic_order": "none", "covalent_groups_of_non_metals_per_formula_unit": {"CNO": 2, "C13H13O": 2}, "dimensions_of_bonding": 0, "is_polar": true, "nearest_neighbours_Å": {"H–C": 1.08, "C–O": 1.19, "N–C": 1.19, "C–C": 1.38, "N–Ti": 2.0}, "neighbours": {"N": "1 C at 1.19 Å and 1 Ti at 2.00 Å (C–N–Ti 168°)", "H1, H2, H3, H4, H5, H6, H7, H8, H9, H10, H11, H12 and H13": "1 C at 1.08 to 1.10 Å", "Ti": "2 N at 2.00 Å (93° apart) and 10 C at 2.36 to 2.41 Å [2 more C at 3.18 Å]", "C1": "1 N at 1.19 Å and 1 O at 1.19 Å (N–C–O 180°)", "C2, C3, C4 and C6": "1 H at 1.08 Å, 2 C at 1.41 to 1.42 Å (C–C–C 108 to 109°) and 1 Ti at 2.36 to 2.40 Å", "C5": "3 C (1 at 1.41, 1 at 1.42 and 1 at 1.50 Å) and 1 Ti at 2.41 Å", "C7": "2 H at 1.09 and 1.10 Å (108° apart) and 2 C at 1.50 and 1.51 Å (C–C–C 111°)", "C8": "3 C (1 at 1.39, 1 at 1.40 and 1 at 1.51 Å)", "C9": "3 H (2 at 1.09 and 1 at 1.10 Å) and 1 O at 1.42 Å", "C10, C11, C12 and C14": "1 H at 1.08 to 1.09 Å and 2 C at 1.38 to 1.40 Å (C–C–C 119 to 122°)", "C13": "1 O at 1.36 Å and 2 C at 1.39 and 1.40 Å", "O1": "1 C at 1.19 Å", "O2": "2 C at 1.36 and 1.42 Å (117° apart)"}, "lowest_mixture_of_other_formulas": [{"formula": "C", "share_of_atoms": 0.393}, {"formula": "CH4", "space_group": "I-43m", "share_of_atoms": 0.328, "formation_energy_eV_per_atom": -0.258, "structure_is_from": "the Materials Project"}, {"formula": "NH3·H2O", "space_group": "Pbca", "share_of_atoms": 0.23, "formation_energy_eV_per_atom": -0.675}, {"formula": "TiO2", "space_group": "Pbcn", "share_of_atoms": 0.049, "formation_energy_eV_per_atom": -3.38, "structure_is_from": "the Materials Project"}], "energy_above_that_mixture_meV_per_atom": 226}, "measured": ["Measured at 100 K: a = 25.394 Å, b = 7.336 Å, c = 6.313 Å and β = 98.11° (Claffey et al., Metallomics : integrated biometal science, 2009; COD 1515948). The relaxed volume is 2.7% smaller. In the measured cell, the relaxed fractional coordinates put every atom but H within 0.12 Å of its measured place, and every H within 0.26 Å. A measured place of H is often rough, above all where it was found with X-rays, which hardly see H and put it too near the atom that it is bonded to."], "notes_on_the_results": {"notes": ["DFT reaches this structure both by itself and after a learned potential has taken the relaxation's first steps. No distortion of lower symmetry was looked for, except any that an order of spins or orbitals brings, so the crystal may be unstable against one.", "The strongest bonds, judged by their lengths, form separate TiC₂₈O₄N₂H₂₆ groups, and the shortest contact between those is H–H at 2.30 Å. Between atoms other than H it is O–O at 3.05 Å.", "The formation energy is relative to N₂ molecules, H₂ molecules, ω-Ti (lower in r²SCAN+rVV10 than its usual form), graphite and O₂ molecules.", "The TiO₂ in the mixture lies 9 meV per atom below its usual form, which is in space group P4_2/mnm (COD 9001681).", "No moments survive from a start with parallel spins.", "The band gap is indirect, from the zone-boundary point k = (0, 0, 0.5) to the zone-boundary point k = (1, 0, 0). The least direct gap lies at the zone-boundary point k = (0, 0, 0.5). Here k is in the reciprocal axes of the conventional cell.", "In our tests on crystals of molecules, so narrow a gap in r²SCAN+rVV10 was typically 25 to 40% narrower than HSE06's."]}, "run_times": {"relaxation_and_ground_state": ["The learned potential PET-MAD, first guess at the structure, which DFT may not use (61 atoms): 42 s on 4 vCPUs (AMD EPYC).", "r²SCAN+rVV10 single point, 2 runs (61 atoms, 15 k-points, spin-polarised): 14 to 17 s each on 16 vCPUs (AMD EPYC).", "r²SCAN+rVV10 relaxation, 3 runs (61 atoms): from 20 s (75 k-points, 2 steps) to 39 s (15 k-points, 14 steps) on 16 vCPUs (AMD EPYC), summing to 87 s.", "r²SCAN+rVV10 single point with band energies, 3 runs (61 atoms, 20 k-points): from 26 s (bands at 33 k-points) to 33 s (bands at 67 k-points) on 16 vCPUs (AMD EPYC), summing to 88 s.", "Together these used 58 vCPU-minutes."]}}